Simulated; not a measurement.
{"formula": "HfPtSn", "space_group": "F-43m", "property": "relaxed structure and ground state", "method": {"name": "vdW-DF-cx", "program": "VASP 6.6.1", "in_general": "The crystal is relaxed with density functional theory in VASP, a plane-wave PAW code, using vdW-DF-cx, a nonlocal van der Waals functional, with spin. DFT starts from a learned potential's guess (PET-MAD or PET-OMat) where that lies near the starting structure, and from the starting structure too where the guess goes far. A few collinear magnetic orders are tried wherever a moment survives, and the relaxation keeps the starting symmetry unless such an order lowers it. All this is at 0 K, for perfectly ordered crystals, without zero-point energy, spin–orbit coupling or a Hubbard U. VASP gives the energies, forces and stresses, and our own optimiser moves the atoms and the cell, with the stress corrected for the finite cutoff."}, "values": {"volume_Å3_per_atom": 20.99, "density_g_per_cm3": 12.98, "formation_energy_eV_per_atom": -0.964, "band_gap_eV": 0.91, "least_direct_gap_eV": 1.85, "magnetic_order": "none"}, "structure": {"cell": {"a": 6.315}, "sites": [["Hf", "4a", 0, 0, 0], ["Pt", "4c", 0.25, 0.25, 0.25], ["Sn", "4b", 0.5, 0.5, 0.5]], "relaxed_in": "vdW-DF-cx", "starting_structure": "a calculated one from the Open Quantum Materials Database", "before_relaxation": {"space_group": "F-43m", "cell": {"a": 6.37}, "sites": [["Hf", "4a", 0, 0, 0], ["Pt", "4c", 0.25, 0.25, 0.25], ["Sn", "4b", 0.5, 0.5, 0.5]]}}, "notes_on_the_results": {"notes": ["Relaxed HfPtSn: space group F-43m, 3 atoms in the primitive cell, 20.99 Å³ per atom, 12.98 g/cm³", "Neighbours: Hf has 4 Pt at 2.73 Å and 6 Sn at 3.16 Å. Pt has 4 Sn at 2.73 Å and 4 Hf at 2.73 Å. Sn has 4 Pt at 2.73 Å and 6 Hf at 3.16 Å.", "Formation energy: −0.964 eV per atom, from hcp Hf (space group P6_3/mmc), fcc Pt (space group Fm-3m) and white Sn (space group I4_1/amd; vdW-DF-cx puts this form 56 meV per atom lower than grey Sn).", "Magnetism: no moments survive from a start with parallel spins.", "Band gap (vdW-DF-cx): 0.91 eV, indirect, from Γ to X. The least direct gap is 1.85 eV, at X."]}, "run_times": {"this_calculation": ["The learned potential PET-MAD, first guess at the structure, which DFT may not use (3 atoms): 14 s on 4 vCPUs (AMD EPYC).", "VASP, vdW-DF-cx single point, 3 runs (3 atoms): from 20 s (4×4×4 k-mesh, spin-polarised, light settings) to 23 s (8×8×8 k-mesh) on 16 vCPUs (AMD EPYC), summing to 65 s.", "The learned potential PET-OMat, finite-difference Hessian to precondition DFT's relaxation (3 atoms): 9 s on 4 vCPUs (AMD EPYC).", "VASP, vdW-DF-cx relaxation (3 atoms, 5×5×5 k-mesh, 2 steps): 27 s on 16 vCPUs (AMD EPYC).", "VASP, vdW-DF-cx single point with band energies (3 atoms, 7×7×7 k-mesh, bands at 118 k-points): 48 s on 16 vCPUs (AMD EPYC).", "Together these used 39 vCPU-minutes."]}}